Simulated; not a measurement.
{"formula": "C7H6CoN4", "space_group": "C2/c", "property": "Bader charges", "method": {"name": "r²SCAN+rVV10, with Bader's analysis of the density", "program": "our DFT code", "known_error": "In our tests on over 100 crystals, our DFT code's and VASP's mean charges of an element differed by 0.01 e in the median, and by about 0.3 e at most, in perchlorates, where our DFT code's match a calculation with all the electrons."}, "notes": ["Sites are numbered by element in the order of the structure's list, and are given only where an element's atoms differ by 0.05 e or more.", "A Bader charge is not an oxidation state: in a salt it's usually smaller, and in an alloy it also counts how the atoms share the space.", "Our own script averages the atoms' charges, and gives any maximum of the density on a bond between two like atoms of a non-metal or metalloid to those atoms.", "The remaining notes are on the crystal's structure and ground state.", "Without a U, the gap in r²SCAN+rVV10 of a compound with moments on an open d shell can be several times too narrow.", "r²SCAN+rVV10 can choose the wrong magnetic order, or give one to a crystal that really has none."], "structure": {"cell": {"a": 9.562, "b": 14.054, "c": 6.977, "beta": 117.82}, "sites": [["Co", "4e", 0, 0.0191, 0.25], ["C", "4e", 0, 0.7175, 0.25], ["C", "8f", 0.1463, 0.3415, 0.8224], ["C", "8f", 0.2139, 0.4027, -0.0003], ["C", "8f", 0.2458, 0.3492, 0.7279], ["N", "8f", 0.1347, 0.0902, 0.1579], ["N", "8f", 0.1553, 0.0569, 0.9901], ["H", "8f", 0.0114, 0.2357, 0.8819], ["H", "8f", 0.1761, 0.4198, 0.1197], ["H", "8f", 0.2363, 0.3161, 0.5826]], "relaxed_in": "r²SCAN+rVV10", "starting_structure": "a measured one from the Crystallography Open Database"}, "values": {"mean_charges_e": {"Co": 1.26, "C": 0.26, "N": -0.86, "H": 0.06}, "charges_of_unlike_sites_e": {"C1": 0.07, "C2": 0.01, "C3": 0.44, "C4": 0.43}, "mean_basin_volumes_Å3": {"Co": 12.3, "C": 10.6, "N": 12.8, "H": 7.1}}, "ground_state": {"method": "r²SCAN+rVV10", "program": "our DFT code", "energy_above_hull_meV_per_atom": 230, "magnetic_order": "antiferromagnetic"}, "notes_on_the_results": {"notes": ["The basins leave out 13% of the cell, where the density is under 0.001 electrons per bohr³."]}, "run_times": {"this_property": ["Our DFT code, r²SCAN+rVV10 single point with Bader charges (36 atoms, 96 k-points, spin-polarised): 68 s on 16 vCPUs (AMD EPYC)."]}}